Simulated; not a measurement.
{"material": "amorphous Si₉₁Mg₉ oxynitride with 60% N", "family": "silicate glasses and oxynitrides", "design": {"base": "Si", "second": "Mg", "second_percent": 9, "third": null, "third_percent": 0, "fourth": null, "fourth_percent": 0, "nitrogen": 60}, "nominal_atomic_percent": {"Mg": 3.64, "N": 35.7, "O": 23.8, "Si": 36.85}, "method": "One cell of this glass, which learned potentials quenched from the melt and DFT then relaxed. One cell's values scatter about the glass's. Springs kept the hot anions from pairing. So fast a quench leaves more disorder than a real glass has, and the composition may really crystallise or unmix. VASP then calculated the cells in r²SCAN+rVV10 at one k-point, without spin. A cell counts as relaxed if no force is over 0.15 eV/Å. A learned potential proposes how the ions follow a strain or a field, and directions in which it slides are pinned. That can leave one cell's modulus a fifth too high. The moduli are Voigt's averages, an upper bound. Neighbours are counted within 1.32 times the cation's usual distance to its three nearest anions, and their means are over the cations. The mean bond length averages each kind of bond's median. The formation energy is from the elements' crystals and molecules, whose runs had their own cutoff and k-meshes, with no correction. The electrons' responses are plain r²SCAN's. The spectrum is of independent electrons on a finer mesh, with the empty bands raised by HSE06's shift. Tauc's line is fitted where α is 30,000 to 200,000 per cm, and no gap is given where it ends well below the cells' lowest transitions. The index is at 633 nm, from ε∞ in a finite field, with that spectrum's dispersion.", "check_against_measurements": {"summary": "Against measurements on dense films and bulk glasses of oxides and oxynitrides, this method's mean error, and its root-mean-square error in a change, were: density 1% low and 5% (45 cases); Young's modulus 18% low and 21% (29 cases); index 1% high and 3% (34 cases); dielectric constant κ 3% low and 37% (76 cases); Tauc gap 13% low and 23% (31 cases, and 1 with no value). Over amorphous materials of all sorts, they were 1% high and 2% for 50 bond lengths, and 1% high and 13% for 53 coordination numbers. No formation energy or thermal conductivity was compared.", "properties": {"density": {"bar": "met", "least_change_taken_as_resolved": "12%"}, "Young's modulus": {"bar": "missed, with an error in a change of 21% (23% among films), against a bar of 11% and 64% for predicting no change", "least_change_taken_as_resolved": "26%"}, "refractive index": {"bar": "missed, with an error in a change of 4.1% among films, against a bar of 3.5% and 19% for predicting no change", "least_change_taken_as_resolved": "7%"}, "dielectric constant κ": {"bar": "missed, with an error in a change of 37% (45% among films), against a bar of 15% and 90% for predicting no change", "least_change_taken_as_resolved": "57%"}, "Tauc gap": {"bar": "missed, with an error in a change of 23%, against a bar of 9% and 39% for predicting no change", "least_change_taken_as_resolved": "26%"}, "mean bond length": {"bar": "missed, with an error in a change of 2.7% among films, against a bar of 2% and 22% for predicting no change", "least_change_taken_as_resolved": "4%"}, "mean coordination number": {"bar": "missed, with an error in a change of 13% (15% among films), against a bar of 10% and 69% for predicting no change", "least_change_taken_as_resolved": "17%"}}}, "atoms_in_the_cell": {"Mg": 4, "N": 36, "O": 24, "Si": 37}, "density_g_per_cm3": 2.853, "youngs_modulus_gpa": 179.673, "mean_coordination": 4.098, "mean_bond_length_angstrom": 1.767, "formation_energy_ev_per_atom": -1.738, "static_dielectric_constant": 7.462, "refractive_index": 1.836, "tauc_gap_ev": 5.106, "bulk_modulus_gpa": 120.768, "shear_modulus_gpa": 71.752, "electronic_dielectric_constant": 3.295, "hse06_gap_between_levels_at_gamma_ev": 4.644, "failures": [], "structure_from_the_learned_potential": {"cubic_cell_side_angstrom": 10.569, "positions_angstrom": {"Mg": [[7.789, 8.546, 5.486], [3.843, 2.631, 8.28], [7.341, 5.12, 6.632], [5.996, 6.542, 4.061]], "N": [[7.654, 5.368, 2.977], [8.702, 7.326, 6.859], [8.504, 10.283, 9.86], [5.437, 4.772, 5.907], [8.414, 5.249, 8.378], [1.603, 7.984, 3.851], [10.434, 4.569, 3.047], [6.779, 5.417, 10.509], [5.54, 10.437, 3.146], [2.603, 10.303, 2.698], [4.209, 9.955, 7.137], [7.918, 0.065, 3.415], [10.146, 0.701, 7.372], [10.203, 1.608, 9.66], [1.698, 8.119, 0.866], [9.518, 1.368, 1.537], [0.848, 3.577, 8.31], [1.757, 0.487, 5.711], [1.01, 3.256, 5.67], [3.24, 6.933, 6.402], [3.935, 8.967, 4.71], [1.836, 2.369, 3.428], [6.397, 10.328, 5.892], [6.649, 8.881, 0.982], [0.731, 6.056, 6.794], [9.647, 6.989, 4.376], [5.983, 2.272, 4.269], [10.424, 9.461, 2.747], [1.787, 1.18, 0.68], [4.369, 4.003, 3.554], [6.138, 3.472, 1.577], [4.614, 7.371, 10.333], [2.204, 0.998, 8.365], [1.994, 7.148, 9.156], [7.139, 7.746, 9.123], [7.736, 2.806, 9.998]], "O": [[6.157, 10.256, 8.849], [3.638, 2.455, 5.663], [6.992, 8.187, 3.57], [5.199, 5.89, 8.202], [4.181, 8.457, 2.08], [3.26, 9.66, 9.97], [2.054, 5.04, 4.353], [5.564, 6.317, 1.992], [5.48, 1.934, 7.411], [10.062, 9.324, 5.421], [8.99, 4.955, 5.413], [3.081, 4.503, 7.312], [6.79, 1.052, 0.716], [5.939, 7.672, 5.96], [4.795, 2.614, 9.928], [4.115, 1.817, 2.026], [0.614, 3.515, 0.758], [10.055, 1.108, 4.421], [0.662, 9.801, 9.569], [9.845, 7.52, 9.419], [0.114, 6.007, 0.645], [1.672, 8.889, 7.137], [2.374, 5.149, 1.851], [3.903, 6.54, 3.827]], "Si": [[4.914, 3.373, 5.095], [6.498, 0.646, 4.35], [9.91, 0.024, 8.989], [6.657, 5.093, 1.666], [1.376, 4.378, 6.993], [5.096, 9.059, 5.926], [7.826, 4.411, 9.634], [2.034, 0.148, 9.879], [1.003, 3.805, 4.056], [8.578, 6.985, 8.498], [2.151, 2.033, 5.137], [4.276, 5.593, 6.872], [1.51, 8.999, 2.358], [2.577, 1.356, 2.198], [1.867, 7.271, 7.437], [0.563, 1.989, 8.23], [5.198, 2.78, 2.759], [5.626, 0.371, 7.459], [0.639, 7.256, 10.286], [8.359, 1.276, 0.149], [6.128, 2.487, 0.167], [6.888, 9.49, 2.609], [7.066, 9.324, 9.856], [9.781, 6.368, 6.02], [9.522, 0.406, 2.994], [0.02, 0.288, 5.755], [4.084, 9.654, 3.19], [3.224, 5.166, 3.254], [5.892, 6.601, 9.477], [3.003, 7.564, 4.767], [3.019, 8.053, 10.24], [5.349, 7.764, 1.242], [0.754, 4.873, 1.577], [9.095, 5.446, 3.739], [0.276, 1.965, 0.614], [10.531, 8.392, 4.121], [2.541, 10.316, 7.085]]}}, "structure_relaxed_by_dft": {"cubic_cell_side_angstrom": 10.562, "positions_angstrom": {"Mg": [[7.771, 8.541, 5.489], [3.82, 2.643, 8.278], [7.357, 5.001, 6.616], [5.998, 6.538, 4.069]], "N": [[7.636, 5.349, 3.001], [8.725, 7.365, 6.861], [8.5, 10.265, 9.861], [5.433, 4.749, 5.923], [8.402, 5.259, 8.36], [1.601, 7.985, 3.848], [10.427, 4.568, 3.033], [6.778, 5.408, 10.505], [5.534, 10.426, 3.162], [2.601, 10.302, 2.687], [4.203, 9.958, 7.136], [7.91, 0.071, 3.406], [10.131, 0.694, 7.365], [10.191, 1.599, 9.655], [1.693, 8.119, 0.863], [9.513, 1.373, 1.535], [0.847, 3.57, 8.305], [1.746, 0.48, 5.705], [1.017, 3.266, 5.654], [3.247, 6.926, 6.404], [3.924, 8.969, 4.713], [1.825, 2.367, 3.413], [6.392, 10.325, 5.895], [6.635, 8.879, 0.985], [0.735, 6.049, 6.788], [9.64, 6.98, 4.365], [5.988, 2.275, 4.278], [10.413, 9.461, 2.74], [1.792, 1.188, 0.669], [4.373, 4.004, 3.555], [6.143, 3.465, 1.576], [4.611, 7.365, 10.333], [2.196, 0.999, 8.353], [1.995, 7.14, 9.152], [7.13, 7.744, 9.12], [7.731, 2.809, 9.983]], "O": [[6.153, 10.254, 8.84], [3.625, 2.432, 5.646], [7.0, 8.178, 3.571], [5.189, 5.87, 8.216], [4.175, 8.443, 2.094], [3.269, 9.654, 9.968], [2.057, 5.054, 4.339], [5.558, 6.306, 1.996], [5.469, 1.949, 7.398], [10.05, 9.309, 5.409], [8.997, 4.949, 5.416], [3.077, 4.492, 7.311], [6.786, 1.047, 0.705], [5.936, 7.664, 5.946], [4.79, 2.613, 9.915], [4.122, 1.817, 2.032], [0.604, 3.523, 0.739], [10.037, 1.108, 4.425], [0.669, 9.793, 9.566], [9.835, 7.532, 9.414], [0.104, 6.019, 0.646], [1.675, 8.876, 7.123], [2.373, 5.149, 1.843], [3.917, 6.536, 3.838]], "Si": [[4.905, 3.359, 5.101], [6.499, 0.645, 4.35], [9.902, 0.012, 8.987], [6.657, 5.086, 1.668], [1.37, 4.378, 6.988], [5.087, 9.05, 5.928], [7.828, 4.414, 9.619], [2.043, 0.151, 9.869], [1.008, 3.813, 4.044], [8.567, 6.996, 8.486], [2.132, 2.022, 5.122], [4.279, 5.585, 6.877], [1.508, 8.999, 2.352], [2.579, 1.359, 2.189], [1.869, 7.26, 7.433], [0.56, 1.983, 8.223], [5.207, 2.782, 2.764], [5.621, 0.379, 7.451], [0.64, 7.26, 10.275], [8.361, 1.28, 0.138], [6.123, 2.485, 0.163], [6.884, 9.483, 2.61], [7.053, 9.321, 9.857], [9.774, 6.382, 6.021], [9.511, 0.412, 2.991], [0.014, 0.278, 5.752], [4.076, 9.652, 3.192], [3.234, 5.172, 3.244], [5.891, 6.594, 9.477], [3.002, 7.559, 4.77], [3.022, 8.046, 10.24], [5.341, 7.755, 1.249], [0.751, 4.876, 1.564], [9.092, 5.436, 3.739], [0.278, 1.968, 0.614], [10.518, 8.383, 4.107], [2.537, 10.311, 7.079]]}}, "run_times": ["melt and quench on the learned potential PET-MAD-S 1.6 (with VASP's single points, to correct its pressure), 6 runs (99 to 102 atoms): 6,723 to 10,275 s each on 4 vCPUs (AMD EPYC).", "r²SCAN+rVV10 relaxation in VASP, 6 runs (99 to 102 atoms): 279 to 562 s each on 16 vCPUs (AMD EPYC).", "r²SCAN response to a field in VASP, 4 runs (99 to 101 atoms): 363 to 1,032 s each on 16 vCPUs (AMD EPYC, Intel Xeon).", "r²SCAN+rVV10 force constants in VASP, 4 runs (99 to 101 atoms): 396 to 660 s each on 16 vCPUs (AMD EPYC, Intel Xeon).", "r²SCAN+rVV10 elastic constants in VASP, 6 runs (99 to 102 atoms): 526 to 749 s each on 16 vCPUs (AMD EPYC, Intel Xeon).", "HSE06 levels in VASP, 4 runs (99 to 101 atoms): 87 to 167 s each on 16 vCPUs (AMD EPYC, Intel Xeon).", "r²SCAN optical spectrum in VASP, 4 runs (99 to 101 atoms): 333 to 363 s each on 16 vCPUs (AMD EPYC, Intel Xeon)."]}